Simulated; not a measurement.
{"formula": "NdCuSi", "space_group": "P6_3/mmc", "property": "Bader charges", "method": {"name": "r²SCAN, with Bader's analysis of the density", "program": "our DFT code", "known_error": "In our tests on ten compounds of lanthanides with 4f in the core, our DFT code's charge on the lanthanide was 0.03 to 0.08 e higher than VASP's, and no other element's differed by more."}, "notes": ["A Bader charge is not an oxidation state: in a salt it's usually smaller, and in an alloy it also counts how the atoms share the space.", "Our own script averages the atoms' charges, and gives any maximum of the density on a bond between two like atoms of a non-metal or metalloid to those atoms.", "Electrons between the atoms, as in an electride, count as an atom's unless the density has a maximum there.", "The remaining notes are on the crystal's structure and ground state.", "Nd is calculated as trivalent, with its 4f electrons held in the core, so their moment and levels are left out. Its PAW file is pslibrary's, regenerated with an added f projector that was set by agreement with VASP."], "caution": "The crystal's structure or ground state is in some doubt; see the notes after the results.", "values": {"mean_charges_e": {"Nd": 1.58, "Cu": -0.55, "Si": -1.03}, "mean_basin_volumes_Å3": {"Nd": 20.0, "Cu": 17.4, "Si": 23.5}}, "structure": {"cell": {"a": 4.162, "c": 8.121}, "sites": [["Nd", "2a", 0, 0, 0], ["Cu", "2c", "1/3", "2/3", 0.25], ["Si", "2d", "1/3", "2/3", 0.75]], "relaxed_in": "r²SCAN", "starting_structure": "a measured one from the Crystallography Open Database"}, "ground_state": {"method": "r²SCAN", "program": "our DFT code", "energy_above_hull_meV_per_atom": 0, "magnetic_order_without_4f_moments": "none"}, "notes_on_the_results": {"notes": ["The remaining notes are on the crystal's structure and ground state.", "Learned potentials relaxed some other structures of this formula and put them higher, and DFT didn't calculate them, so one may still be lower."]}, "run_times": {"this_property": ["Our DFT code, r²SCAN single point with Bader charges (6 atoms, 864 k-points): 22 s on 4 vCPUs (AMD EPYC)."]}}